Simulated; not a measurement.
{"film": "amorphous In–Zn oxide (In:Zn = 1:1)", "defect": "an oxygen vacancy", "method": "Plane-wave PAW DFT in VASP 6.6.1, with the potentials In_d, Ga_d_GW, Zn, O and H, at 450 eV, in a periodic amorphous cell of about 72 metal atoms, made self-consistent at the one k-point (¼, ¼, ¼). Each run begins with a rough one in PBEsol, which in a charged cell gives a BRMIX warning, as it starts from neutral atoms. Every run is a single point at a structure that r²SCAN relaxed in our DFT code, in a cell that a learned potential had quenched. A defect's structure is a minimum from a search about one site. It needn't be the lowest there, nor its charge the stable one. The cell has one defect for about 100 O, and a uniform background cancels any charge. Its O are matched to the perfect film's by the least movement, which also names any vacant site, and a distance from the defect is from the nearest of that site and its H. The O K edge is the absorption of X-rays by one O's 1s electron, in the dipole approximation, as the mean of three polarisations. The cell is made self-consistent, without spin, with a whole 1s electron or half of one taken from that O and from the cell, in the meta-GGA r²SCAN or LAK. With that density held, the empty levels are found at four special k-points. A line's energy is its level, plus the cost in total energy of the whole hole in the same functional, plus one constant for each method, which puts crystalline ZnO's highest peak at 537.6 eV, the median of seven published spectra, which span 1.1 eV. Lines are Gaussians, 1 eV wide at half height, and there are no vibrations or excitations of a second electron. Everything is for 528 to 548 eV. The edge is where the cross-section first reaches 0.25 Mb, the mean energy is weighted by it, and a peak is a maximum that stands out by 3% of the highest. An initial-state shift is the depth of r²SCAN's 1s level with no hole, less the mean in the perfect cell. For that, the levels of the half of the atoms that lie furthest from the defect are aligned with the perfect cell's. The O is the hydroxyl's, or at a vacancy the one within 4 Å whose level the vacancy changes most, up or down. It's compared with the O at the same site of the perfect film. A film's spectrum would be the mean over all its O. The initial-state shifts aren't corrected for the charged defect's periodic images or background. In, Ga and Zn count as bonded to O within 2.65, 2.35 and 2.5 Å, and to H within 2.45, 2.2 and 2.25, and H to O within 1.3.", "film's_making": "The film is modelled by 7 cubic, periodic and stoichiometric cells of 162 atoms, with no surface and no hydrogen of their own. A learned potential cooled each from a melt, at 10 K/ps from 1,900 to 700 K, at no pressure. 5 more of this film's cells were dropped for beginning to crystallise. r²SCAN relaxed the cells to zero pressure, though a cube keeps a shear stress of about 1 GPa, and aged them: it put a vacancy (neutral, and +2) or a proton at each O, or a hydride beside each metal atom, relaxed, undid that and relaxed again, and kept any form that was over 0.04 eV lower with no O–O or metal–metal bond. A wider search can still find lower ones. A sputtered or ALD film isn't made so, and its structure may differ.", "known_errors": "At three sites in r²SCAN with a whole hole, a 3×3×3 mesh in place of the four k-points changed the cross-section by 1% on average, and moved the edge and peaks by at most 0.1 eV, though a faint peak can come or go. No larger cell was tried, and no second code has repeated a spectrum.", "lab_check": "Six measured peaks of crystalline β-Ga₂O₃, In₂O₃ and Mg(OH)₂ were compared with our nearest ones. On the scale that we had fixed beforehand, from the highest peaks of ZnO and MgO, r²SCAN's with a whole hole were 1.0 eV off on average, or 30% of the peaks' spacing, which misses our bar of 15%. That matched different peaks of MgO, so after seeing the spectra we set the scale here on ZnO alone. On it the miss is 0.5 eV (15%) with a whole hole in either functional, which is no fresh test. Half a hole does as well on the oxides, but gives no separate first peak in the hydroxide. The heights weren't checked, and we found no measured spectrum of a film like these or of a defect.", "series": "O K edges: oxygen vacancies in amorphous In–Zn oxide (In:Zn = 1:1)", "cell": {"name": "cell 7, site 108", "atoms_with_no_defect": "In36 Zn36 O90", "side_Å": 12.81, "film's_density_g/cm³": 6.32}, "charge": "+2", "metals_about_the_vacant_site_in_the_perfect_film": "In4", "atoms_within_4_Å_of_the_defect_or_described_below,_by_their_numbers_in_this_cell,_xyz_in_Å": "the vacant site: 0.00 0.00 0.00; O 77: -1.49 0.29 0.21; In 19: 0.12 1.71 0.33; O 139: 0.68 -1.54 1.61; In 8: -1.40 -1.39 1.56; In 35: 2.25 -1.41 0.18; In 17: -1.85 0.34 -1.91; O 131: 0.02 1.03 -2.47; O 80: 0.37 1.60 2.38; O 147: 1.38 -1.84 -1.79; O 119: 1.90 2.49 -0.44; O 141: -1.61 -1.85 -2.15; O 151: 3.12 0.35 1.07; Zn 54: 1.07 -0.49 -3.26; O 74: -1.06 3.39 -0.05; Zn 38: 2.15 1.12 2.82; Zn 69: 2.64 1.83 -2.21; O 159: -2.41 -3.06 0.70; Zn 59: 0.01 -3.04 -2.55", "about_this_form": ["This form is a minimum in r²SCAN, but not in HSE06. Relaxing it in HSE06 in our DFT code led to another structure, with a move of 0.7 Å and a formation energy about 0.1 eV lower. All values here, HSE06's included, are at r²SCAN's structure.", "A wider search in r²SCAN has since found a lower form at this site and charge."], "O": "atom 77", "is": "the most changed O within 4 Å", "neighbours_(and_how_many_O_each_metal_has)": "In at 2.14 Å (5 O), In at 2.15 Å (4 O), In at 2.16 Å (4 O)", "from_the_defect_Å": 1.53, "in_the_perfect_film": "In at 2.08 Å (6 O), In at 2.11 Å (6 O), In at 2.16 Å (5 O)", "moved_from_there_Å": 1.23, "initial-state_shift_in_r²SCAN_eV": 0.79, "of_which_the_change_from_the_perfect_film_eV": 0.92, "absorption_in_the_perfect_film": {"cross-section_in_Mb_at_every_0.5_eV_from_528_eV": {"r²SCAN, whole hole": "0.00 0.00 0.00 0.00 0.02 0.08 0.23 0.55 0.90 0.94 0.75 0.64 0.70 0.70 0.57 0.49 0.54 0.61 0.58 0.52 0.53 0.57 0.65 0.72 0.65 0.56 0.54 0.50 0.42 0.35 0.30 0.30 0.31 0.30 0.33 0.33 0.29 0.28 0.31 0.35 0.41", "r²SCAN, half a hole": "0.00 0.00 0.01 0.02 0.07 0.16 0.32 0.57 0.84 1.00 0.92 0.81 0.84 0.77 0.64 0.62 0.68 0.67 0.62 0.62 0.65 0.70 0.82 0.84 0.75 0.72 0.70 0.61 0.49 0.41 0.38 0.37 0.36 0.38 0.38 0.33 0.31 0.32 0.34 0.40 0.45", "LAK, whole hole": "0.00 0.00 0.00 0.01 0.03 0.09 0.26 0.60 0.90 0.88 0.69 0.60 0.68 0.69 0.56 0.49 0.54 0.60 0.56 0.50 0.50 0.54 0.61 0.68 0.62 0.54 0.52 0.49 0.43 0.35 0.30 0.29 0.30 0.30 0.32 0.32 0.28 0.28 0.31 0.36 0.41"}, "peaks_in_eV_(and_Mb)": {"r²SCAN, whole hole": "532.3 (0.97), 534.2 (0.72), 536.6 (0.61), 539.5 (0.72), 545.2 (0.33)", "r²SCAN, half a hole": "532.6 (1.01), 534.0 (0.84), 536.2 (0.69), 539.3 (0.86), 544.7 (0.39)", "LAK, whole hole": "532.2 (0.93), 534.3 (0.70), 536.5 (0.60), 539.5 (0.68), 545.2 (0.33)"}, "edge_eV": {"r²SCAN, whole hole": 531.05, "r²SCAN, half a hole": 530.81, "LAK, whole hole": 530.97}, "mean_energy_eV": {"r²SCAN, whole hole": 538.11, "r²SCAN, half a hole": 538.11, "LAK, whole hole": 538.09}}, "absorption_with_the_defect": {"cross-section_in_Mb_at_every_0.5_eV_from_528_eV": {"r²SCAN, whole hole": "0.00 0.00 0.00 0.00 0.01 0.04 0.20 0.71 1.30 1.31 0.94 0.61 0.44 0.42 0.47 0.55 0.58 0.55 0.56 0.62 0.64 0.57 0.53 0.52 0.46 0.42 0.44 0.44 0.40 0.36 0.35 0.37 0.37 0.33 0.32 0.33 0.33 0.34 0.39 0.44 0.42", "r²SCAN, half a hole": "0.00 0.00 0.00 0.01 0.03 0.11 0.35 0.83 1.27 1.41 1.17 0.78 0.58 0.57 0.61 0.65 0.66 0.66 0.72 0.78 0.74 0.69 0.70 0.62 0.55 0.56 0.57 0.52 0.46 0.43 0.44 0.43 0.38 0.36 0.38 0.37 0.37 0.41 0.46 0.45 0.42", "LAK, whole hole": "0.00 0.00 0.00 0.00 0.01 0.05 0.25 0.84 1.36 1.24 0.84 0.55 0.43 0.43 0.49 0.54 0.54 0.52 0.53 0.59 0.62 0.56 0.50 0.49 0.45 0.41 0.43 0.43 0.40 0.35 0.34 0.36 0.37 0.33 0.32 0.33 0.32 0.34 0.40 0.44 0.42"}, "peaks_in_eV_(and_Mb)": {"r²SCAN, whole hole": "532.2 (1.38), 537.8 (0.65)", "r²SCAN, half a hole": "532.4 (1.41), 537.5 (0.78), 547.1 (0.47)", "LAK, whole hole": "532.1 (1.38), 537.9 (0.62)"}, "edge_eV": {"r²SCAN, whole hole": 531.07, "r²SCAN, half a hole": 530.84, "LAK, whole hole": 531.0}, "mean_energy_eV": {"r²SCAN, whole hole": 538.01, "r²SCAN, half a hole": 537.94, "LAK, whole hole": 537.97}}, "change_from_the_perfect_film_eV": {"edge": {"r²SCAN, whole hole": 0.02, "r²SCAN, half a hole": 0.03, "LAK, whole hole": 0.02}, "mean energy": {"r²SCAN, whole hole": -0.1, "r²SCAN, half a hole": -0.18, "LAK, whole hole": -0.11}}, "run_times": ["r²SCAN ground state, with core levels and field gradients, in VASP, 2 runs (161 to 162 atoms): 487 to 746 s each on 16 vCPUs (AMD EPYC).", "r²SCAN single point with a core hole, and its absorption at that density, in VASP, 2 runs (161 to 162 atoms): 1,867 to 2,293 s each on 16 vCPUs (AMD EPYC).", "r²SCAN single point with half a core hole, and its absorption at that density, in VASP, 2 runs (161 to 162 atoms): 1,177 to 1,356 s each on 16 vCPUs (AMD EPYC).", "LAK single point with a core hole, and its absorption at that density, in VASP, 2 runs (161 to 162 atoms): 2,170 to 2,320 s each on 16 vCPUs (AMD EPYC, Intel Xeon).", "LAK ground state, with core levels and field gradients, in VASP, 2 runs (161 to 162 atoms): 586 to 999 s each on 16 vCPUs (AMD EPYC, Intel Xeon)."]}